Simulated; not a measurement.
{"material": "amorphous SiO₂/largely crystalline HfO₂ with an oxide layer of 50% Mo and 50% Ta", "family": "dipole layers between amorphous silica and largely crystalline hafnia", "design": {"dopant": "Mo", "codopant": "Ta", "share": 50}, "added_cations_1e14_per_cm2": {"Mo": 3.63, "Ta": 3.63}, "method": "Learned potentials made this structure. NEP89 quenched the two films, and PET-MAD relaxed them, and then, with every mass set to 25 u, melted the middle of the stack at 5000 K, held it at 3200 K for 4.5 ps, cooled it to 1400 K in 9 ps and then to 100 K, and relaxed it. r²SCAN at 500 eV (PAW, Γ point, dipole correction) then relaxed it for up to 12 steps, towards 0.12 eV/Å. Atoms tagged 0 stayed where the potentials put them, and those tagged 2 moved as one body. The undoped stacks' and crystalline oxides' values were calculated beforehand in the DFT code, with the same PAW files. A threshold shift is the vacuum step of a blank, which is the same stack with a layer of HfO₂, less this stack's.", "check_against_measurements": "This method missed its check: for six elements, differences between mean shifts were 0.32 V off, where 0.25 was allowed and predicting no change gives 0.44. That supports a large change's direction, and not its size. The other quantities are unchecked. No measured shift was compared for Mo.", "limits": "There is no silicon channel, gate metal or fixed charge, and the layer was put at the interface by hand. The potentials have no explicit long-range electrostatics. PET-MAD's energies favour large dipoles more than r²SCAN's do, so it probably exaggerates differences between layers. The slab's free faces can set its gap. The melt's height is fixed by an assumed volume for each oxide, which the added thickness mostly repeats.", "note": "This is one small glass. Its step scatters from glass to glass by 0.6 to 1.2 V, depending on the layer, so only the mean of many is a prediction. A state's shares are as the DFT code divides it among the atoms, and another division would give other shares.", "zero_of_the_shifts": "The blank only adds HfO₂ to HfO₂, which should shift nothing, yet its vacuum step lies 0.26 ± 0.05 V from that of the stack with no layer, for an unknown cause. So the zero of these shifts is unsure by about that much, and those from the blank were mostly more negative than the measured ones.", "threshold_shift_of_all_cells_V": {"mean": -0.344, "standard_error": 0.074, "cells": 125, "mean_from_the_stack_with_no_layer": -0.078}, "r2SCAN": {"vacuum_step_hafnia_less_silica_eV": -1.057, "slab_gap_eV": 1.891, "highest_filled_state_shares": {"Si": 0.0, "O": 0.95, "Hf": 0.05, "Ta": 0.0, "Mo": 0.0}, "lowest_empty_state_shares": {"Si": 0.01, "O": 0.34, "Hf": 0.02, "Ta": 0.05, "Mo": 0.59}, "threshold_shift_V": 0.436, "largest_force_left_eV_per_angstrom": 0.088, "dopants": {"Mo": {"effective_coordination_number": 4.38, "oxygen_bond_angstrom": 1.827, "share_of_its_oxygens_on_Si": 0.05, "share_of_its_oxygens_on_Hf": 0.58}, "Ta": {"effective_coordination_number": 4.87, "oxygen_bond_angstrom": 1.932, "share_of_its_oxygens_on_Si": 0.33, "share_of_its_oxygens_on_Hf": 0.33}}, "Si_O_Si_bridges": 44, "oxygens_on_one_Si": 8, "O_O_bonds": 0}, "structure_from_the_learned_potentials": {"cell_angstrom": [10.5, 10.5, 31.0], "elements": "Si O O Si Si O O O O Si O O O Si O Si O Si O O O O Si O Si Si Si Si O O Si O O O Si Si Si Si O O O O Si O O O Si O O O O O O O O Si O O O O O O O O O Si O Si O Si O Si O O O Hf O O Hf O Hf Hf Hf O O Hf Hf O Hf O O O Hf O Hf O O O O O Hf Hf O O Hf O Hf O O O O O O Hf Hf O O Hf O O O O O Hf O Hf O O O Hf O Hf O O O Hf Hf O O Hf O O O O O O O O Ta O Mo O O Mo O O Mo O O O O Ta O O O O O O Ta Mo Ta O O O", "tags": "011110101110101011011100011100110011010010000101001111111101111000100001212211212121211222211211112122212211112111122122121122222212211212112121111111111111111111111111111111", "positions_angstrom": [[6.169, 8.598, 8.79], [9.487, 0.723, 12.767], [9.965, 3.157, 10.09], [8.343, 0.918, 11.654], [7.811, 3.749, 12.448], [3.147, 6.063, 7.031], [0.171, 5.675, 10.713], [7.966, 6.501, 6.288], [5.525, 8.097, 10.171], [6.862, 9.534, 13.378], [9.262, 4.456, 12.324], [3.481, 0.656, 8.451], [6.284, 10.361, 14.627], [1.668, 5.991, 7.721], [8.244, 8.745, 13.774], [1.436, 3.488, 6.422], [1.314, 10.023, 12.286], [0.386, 0.221, 13.44], [7.749, 8.847, 8.982], [2.682, 3.566, 14.331], [4.97, 1.318, 10.449], [1.816, 7.478, 11.65], [9.06, 3.06, 6.768], [9.16, 4.525, 7.412], [2.323, 1.757, 8.639], [10.461, 4.188, 11.243], [5.224, 4.957, 12.176], [0.927, 7.068, 10.41], [2.502, 4.258, 5.409], [5.231, 5.897, 5.631], [8.858, 7.878, 9.718], [7.599, 3.322, 13.981], [0.892, 1.212, 9.16], [1.892, 6.64, 9.201], [4.958, 7.954, 11.666], [2.016, 2.71, 13.14], [6.396, 6.218, 6.775], [2.317, 8.765, 12.485], [6.425, 4.864, 7.712], [9.197, 1.808, 7.801], [6.835, 4.944, 11.941], [5.918, 7.503, 7.631], [6.14, 3.351, 7.135], [2.119, 2.193, 7.086], [5.834, 2.175, 8.205], [2.88, 2.81, 9.724], [3.899, 4.96, 6.059], [3.781, 9.04, 11.851], [10.445, 3.09, 5.828], [4.702, 3.563, 6.386], [4.39, 4.33, 16.197], [3.214, 2.018, 12.277], [10.396, 8.308, 10.089], [1.215, 3.644, 12.087], [4.58, 6.398, 11.9], [3.942, 2.49, 10.918], [4.655, 3.908, 11.114], [8.966, 0.695, 10.172], [7.493, 2.953, 6.253], [5.021, 4.43, 13.68], [8.328, 7.346, 11.192], [7.144, 10.41, 12.042], [1.098, 1.616, 13.852], [9.209, 6.753, 8.619], [0.376, 6.528, 6.801], [5.028, 0.92, 8.869], [7.697, 2.404, 11.594], [9.854, 1.72, 9.284], [5.696, 10.062, 8.369], [9.309, 6.097, 7.171], [1.32, 4.409, 7.782], [4.237, 3.55, 14.794], [7.295, 10.151, 23.773], [10.329, 5.857, 20.956], [2.042, 2.416, 25.539], [5.546, 3.787, 24.063], [2.316, 0.995, 21.637], [1.519, 3.89, 17.261], [3.797, 6.371, 25.166], [1.796, 3.475, 21.97], [2.045, 3.786, 24.066], [3.609, 9.933, 21.264], [9.044, 9.038, 24.066], [5.624, 3.179, 21.954], [5.548, 5.226, 25.59], [7.468, 2.326, 21.39], [0.394, 7.717, 21.472], [7.294, 7.626, 23.582], [0.297, 6.372, 25.166], [0.292, 7.624, 23.582], [9.045, 7.667, 25.539], [7.133, 5.328, 16.949], [2.997, 5.539, 17.177], [5.547, 10.476, 25.589], [8.842, 0.538, 18.539], [3.7, 4.718, 20.892], [9.155, 1.276, 21.845], [7.529, 1.066, 19.8], [2.042, 7.666, 25.541], [6.22, 8.623, 18.927], [2.044, 9.036, 24.067], [7.297, 6.372, 25.165], [3.79, 7.624, 23.583], [9.021, 8.543, 21.909], [0.295, 1.123, 25.164], [0.295, 10.15, 23.776], [1.633, 4.922, 20.426], [5.93, 6.328, 21.926], [7.795, 6.646, 20.103], [9.73, 7.428, 16.118], [0.291, 2.374, 23.58], [1.976, 1.247, 17.431], [8.902, 9.02, 18.27], [8.809, 5.03, 19.942], [0.438, 1.879, 21.373], [9.045, 10.476, 25.589], [3.789, 2.374, 23.58], [3.69, 1.228, 18.568], [0.297, 4.902, 23.776], [2.046, 10.475, 25.59], [9.739, 6.071, 18.34], [5.542, 2.417, 25.535], [4.792, 10.29, 17.249], [4.029, 6.499, 21.675], [2.048, 5.224, 25.591], [3.796, 1.123, 25.164], [9.042, 2.417, 25.535], [3.796, 4.901, 23.776], [5.543, 7.667, 25.538], [9.046, 3.788, 24.064], [7.778, 5.922, 14.31], [7.296, 1.124, 25.162], [3.794, 10.15, 23.776], [7.213, 3.755, 19.384], [2.626, 2.727, 19.472], [5.545, 9.038, 24.065], [3.719, 2.715, 21.422], [7.291, 2.376, 23.579], [5.458, 9.129, 21.916], [7.107, 7.836, 21.468], [9.046, 5.226, 25.589], [8.693, 3.872, 21.689], [7.296, 4.903, 23.774], [2.027, 8.936, 21.964], [4.05, 7.796, 20.107], [7.589, 0.544, 16.944], [3.242, 9.852, 19.223], [2.069, 5.934, 18.825], [5.99, 0.995, 16.173], [10.383, 7.084, 13.569], [10.149, 7.772, 17.94], [1.186, 8.521, 17.086], [0.174, 0.988, 19.497], [4.578, 8.604, 18.475], [1.995, 6.39, 21.789], [0.499, 8.176, 19.536], [7.91, 4.451, 15.492], [4.591, 1.135, 20.443], [9.535, 4.318, 15.808], [4.794, 2.052, 15.015], [9.765, 2.133, 17.424], [6.028, 4.024, 17.903], [0.237, 9.732, 14.686], [0.152, 3.509, 19.749], [4.203, 7.388, 17.283], [2.408, 8.368, 14.033], [4.695, 5.076, 18.505], [6.003, 8.256, 12.872], [0.934, 7.922, 15.245], [0.86, 2.491, 18.103], [8.657, 7.069, 13.078], [1.943, 6.375, 15.737], [5.23, 2.213, 17.79], [6.956, 2.966, 16.31]]}, "structure_after_r2SCAN": {"cell_angstrom": [10.5, 10.5, 31.0], "elements": "Si O O Si Si O O O O Si O O O Si O Si O Si O O O O Si O Si Si Si Si O O Si O O O Si Si Si Si O O O O Si O O O Si O O O O O O O O Si O O O O O O O O O Si O Si O Si O Si O O O Hf O O Hf O Hf Hf Hf O O Hf Hf O Hf O O O Hf O Hf O O O O O Hf Hf O O Hf O Hf O O O O O O Hf Hf O O Hf O O O O O Hf O Hf O O O Hf O Hf O O O Hf Hf O O Hf O O O O O O O O Ta O Mo O O Mo O O Mo O O O O Ta O O O O O O Ta Mo Ta O O O", "tags": "011110101110101011011100011100110011010010000101001111111101111000100001212211212121211222211211112122212211112111122122121122222212211212112121111111111111111111111111111111", "positions_angstrom": [[6.169, 8.598, 8.79], [9.437, 0.857, 12.784], [9.917, 3.181, 10.037], [8.301, 0.994, 11.656], [7.734, 3.81, 12.419], [3.147, 6.063, 7.031], [0.176, 5.676, 10.695], [7.966, 6.501, 6.288], [5.492, 8.14, 10.177], [6.773, 9.635, 13.406], [9.175, 4.522, 12.257], [3.481, 0.656, 8.451], [6.167, 10.462, 14.647], [1.668, 5.991, 7.721], [8.153, 8.84, 13.801], [1.436, 3.488, 6.422], [1.19, 10.048, 12.291], [0.31, 0.29, 13.457], [7.749, 8.847, 8.982], [2.597, 3.697, 14.204], [4.953, 1.356, 10.447], [1.756, 7.502, 11.676], [9.06, 3.06, 6.768], [9.16, 4.525, 7.412], [2.323, 1.757, 8.639], [10.387, 4.201, 11.208], [5.132, 5.025, 12.241], [0.919, 7.074, 10.406], [2.502, 4.258, 5.409], [5.231, 5.897, 5.631], [8.858, 7.882, 9.714], [7.528, 3.392, 13.952], [0.892, 1.212, 9.16], [1.892, 6.64, 9.201], [4.881, 8.025, 11.662], [1.947, 2.713, 13.111], [6.396, 6.218, 6.775], [2.225, 8.813, 12.496], [6.425, 4.864, 7.712], [9.197, 1.808, 7.801], [6.724, 4.976, 11.92], [5.918, 7.503, 7.631], [6.14, 3.351, 7.135], [2.119, 2.193, 7.086], [5.834, 2.175, 8.205], [2.883, 2.829, 9.701], [3.899, 4.96, 6.059], [3.682, 9.091, 11.83], [10.445, 3.09, 5.828], [4.702, 3.563, 6.386], [4.148, 4.431, 16.238], [3.108, 1.961, 12.247], [10.396, 8.317, 10.062], [1.092, 3.575, 12.052], [4.512, 6.469, 11.919], [3.888, 2.49, 10.94], [4.506, 3.928, 11.265], [8.956, 0.718, 10.193], [7.493, 2.953, 6.253], [4.984, 4.589, 13.79], [8.315, 7.385, 11.191], [7.1, 10.502, 12.072], [1.085, 1.635, 13.913], [9.209, 6.753, 8.619], [0.376, 6.528, 6.801], [5.028, 0.92, 8.869], [7.643, 2.471, 11.548], [9.854, 1.72, 9.284], [5.696, 10.062, 8.369], [9.309, 6.097, 7.171], [1.32, 4.409, 7.782], [4.094, 3.684, 14.812], [6.976, 10.444, 23.833], [10.011, 6.128, 21.002], [1.722, 2.709, 25.598], [5.226, 4.08, 24.123], [2.017, 1.267, 21.696], [1.262, 4.088, 17.318], [3.478, 6.664, 25.226], [1.483, 3.744, 22.026], [1.726, 4.079, 24.125], [3.3, 10.186, 21.313], [8.725, 9.331, 24.126], [5.321, 3.442, 22.0], [5.229, 5.519, 25.649], [7.175, 2.56, 21.46], [0.074, 7.99, 21.528], [6.974, 7.919, 23.641], [-0.022, 6.666, 25.226], [-0.027, 7.918, 23.641], [8.726, 7.96, 25.599], [6.866, 5.471, 16.872], [2.806, 5.684, 17.272], [5.228, 10.769, 25.648], [8.596, 0.749, 18.632], [3.38, 4.986, 20.959], [8.845, 1.529, 21.952], [7.271, 1.27, 19.882], [1.723, 7.959, 25.601], [5.942, 8.853, 19.126], [1.725, 9.33, 24.127], [6.978, 6.665, 25.225], [3.471, 7.918, 23.642], [8.698, 8.812, 21.942], [-0.024, 1.416, 25.223], [-0.024, 10.443, 23.835], [1.314, 5.193, 20.502], [5.586, 6.639, 22.032], [7.445, 6.842, 20.2], [9.623, 7.547, 16.147], [-0.028, 2.667, 23.639], [1.711, 1.451, 17.523], [8.726, 9.241, 18.251], [8.508, 5.281, 19.988], [0.125, 2.141, 21.459], [8.726, 10.769, 25.649], [3.469, 2.667, 23.64], [3.441, 1.464, 18.618], [-0.022, 5.195, 23.836], [1.727, 10.768, 25.65], [9.438, 6.308, 18.406], [5.223, 2.71, 25.594], [4.558, 10.421, 17.283], [3.696, 6.754, 21.763], [1.729, 5.517, 25.65], [3.476, 1.416, 25.224], [8.723, 2.71, 25.595], [3.476, 5.194, 23.835], [5.224, 7.96, 25.597], [8.726, 4.081, 24.123], [7.666, 6.011, 14.268], [6.977, 1.417, 25.222], [3.475, 10.443, 23.836], [7.01, 3.939, 19.339], [2.376, 2.952, 19.514], [5.225, 9.331, 24.124], [3.418, 2.979, 21.472], [6.971, 2.67, 23.638], [5.144, 9.424, 21.983], [6.779, 8.111, 21.508], [8.727, 5.519, 25.649], [8.391, 4.114, 21.735], [6.977, 5.196, 23.833], [1.701, 9.218, 22.021], [3.71, 8.054, 20.194], [7.342, 0.704, 17.027], [2.989, 10.095, 19.261], [1.802, 6.127, 18.861], [5.771, 1.093, 16.195], [10.298, 7.183, 13.608], [9.958, 7.972, 17.972], [1.045, 8.674, 17.124], [-0.118, 1.205, 19.616], [4.323, 8.821, 18.562], [1.663, 6.664, 21.866], [0.288, 8.364, 19.576], [7.706, 4.546, 15.471], [4.293, 1.386, 20.509], [9.315, 4.426, 15.874], [4.609, 2.165, 15.022], [9.507, 2.328, 17.526], [5.81, 4.166, 17.872], [0.109, 9.817, 14.705], [-0.116, 3.745, 19.808], [4.008, 7.525, 17.436], [2.308, 8.464, 14.056], [4.475, 5.158, 18.568], [5.911, 8.369, 12.869], [0.833, 8.041, 15.302], [0.606, 2.714, 18.187], [8.588, 7.172, 13.094], [1.839, 6.495, 15.773], [5.024, 2.345, 17.803], [6.737, 3.082, 16.275]]}, "run_times": ["melt and quench of 2 cells with the learned potential PET-MAD, 64 runs (174 atoms): 3,138 to 5,772 s each on 4 vCPUs (AMD EPYC, Intel Xeon).", "r²SCAN relaxation, 128 runs (174 atoms): 139 to 947 s each on 16 vCPUs (AMD EPYC, Intel Xeon).", "HSE06 single point, 4 runs (174 atoms): 534 to 1,585 s each on 16 vCPUs (AMD EPYC, Intel Xeon)."]}